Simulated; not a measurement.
{"formula": "La2Cu2Zn", "space_group": "C2/c", "property": "optical response and colour of a metal", "method": {"name": "r²SCAN", "program": "dft", "known_error": "In our tests on 21 metals, its reflectance near 633 nm missed the measured one by 4 percentage points in the median, but by 19 to 28 in copper, TiN and AuAl₂, and in an earlier test by 38 in VN."}, "notes": ["The spectrum is that of independent particles, without local fields or spin–orbit coupling. The free electrons' damping isn't calculated, but taken as 0.1 eV. The transitions between bands are smeared by 0.1 eV, and their lifetimes, which would smooth peaks and dips, are left out.", "A reflectance is a flat surface's at normal incidence, and the colour is that of its mirror reflection in daylight. They and ε are means over polarisations. The film is free-standing and has that mean ε, and the sunlight is AM1.5G. The sphere is far smaller than the wavelength, and a value for a range is a mean over photon energy.", "r²SCAN puts the filled d bands of Cu too high, so any transitions from them begin too low, in a true metal by some tenths of an eV. r²SCAN misplaces the f levels of La, so the transitions from or to them are unreliable.", "The lowest plasmon is taken as the first energy at which ε₁ rises through zero with an ε₂ under 2, or under 5 if that zero is sharp. The strongest peak of energy loss can lie far higher. Over 8 eV ε₁ often grazes zero, so the plasmon can be many eV wide, and another zero could have counted. Its energy hasn't been tested against measurement."], "structure": {"cell": {"a": 9.689, "b": 5.703, "c": 8.201, "beta": 103.91}, "sites": [["La", "8f", 0.148, 0.1584, 0.1464], ["Cu", "8f", 0.1372, 0.3593, 0.5016], ["Zn", "4e", 0, 0.6447, 0.25]], "relaxed_in": "r²SCAN", "starting_structure": "a calculated one from the Alexandria database"}, "values": {"unscreened_plasma_energy_of_free_electrons_eV": 2.93, "least_unscreened_plasma_energy_over_polarisations_eV": 2.58, "polarisation_of_plasmon_and_onset": "in the direction in which the crystal conducts best", "lowest_plasmon_eV": 11.69, "interband_onset_eV": null, "reflectance_percent": {"450 nm": 56, "550 nm": 66, "633 nm": 67, "650 nm": 68}, "permittivity_at_633_nm": {"ε1": -12, "ε2": 17}, "interband_ε2": {"0.5 eV": 93, "0.75 eV": 65, "1 eV": 53, "1.25 eV": 44, "1.5 eV": 31, "2 eV": 17, "3 eV": 7.1, "5 eV": 6.1}, "plasmonic_quality_−ε1/ε2_at_633_nm": 0.71, "colour_CIELAB": {"L*": 85, "a*": -3, "b*": 9, "C*": 9}, "sunlight_absorbed_by_an_opaque_piece_percent": 33, "daylight_through_a_10_nm_film_percent": 29, "width_of_hyperbolic_range_eV": 0.0, "absorption_of_a_small_sphere_in_water_um2_per_um3": {"400 to 700 nm": 23, "700 to 1350 nm": 3.7}, "mean_interband_ε2_from_800_to_2500_nm": 54}, "ground_state": {"method": "r²SCAN", "program": "dft", "energy_above_hull_meV_per_atom": 43, "magnetic_order": "none"}, "notes_on_the_results": {"notes": ["The free electrons' plasma energy is 2.93 eV (3.4 at 3° from a, 2.8 along b and 2.6 nearly perpendicular to the ab plane). The plasmon is given for light polarised in the direction in which the crystal conducts best. With the transitions between bands, the lowest plasmon lies at 11.69 eV, where that polarisation's ε₁ rises through zero and ε₂, with the free electrons' part, is 0.61.", "Up to 8 eV, the mean ε₂ of the transitions between bands has a local peak of 9.5 at 3.7 eV. For light polarised in the direction in which the crystal conducts best, the ε₂ of the transitions between bands is already over 1 at 0.3 eV, the lowest energy that is looked at, so no onset is given. A clear window, in which it stays under 1 just above the plasmon, is looked for only where the plasmon lies under 5 eV.", "At 633 nm, by axis, ε is −18 + 20i along a, −11 + 18i along b and −7.3 + 14i perpendicular to the ab plane. Depending on the polarisation, the reflectance runs from 61 to 74%, a contrast of 13 points.", "The absorption of a small sphere of it in water has no strong, clear peak between 0.5 and 5 eV, but rises to 82 μm² per μm³ by 5 eV. The sphere's plasmon needs ε₁ near −3.5 and a small ε₂.", "From 3.13 eV to 3.74 eV, ε₁ is negative for one polarisation and positive for another. But to count as hyperbolic it has to be larger in size than ε₂ in both, and no such range is 0.05 eV wide. Within that stretch it comes nearest at 3.44 eV, where ε is −2.7 + 8.5i along a and 1.1 + 8.6i perpendicular to the ab plane.", "The remaining notes are on the crystal's structure and ground state.", "Another structure of this formula, one from Alexandria in space group Immm, lies 12 meV per atom below the crystal."]}, "run_times": {"this_property": ["r²SCAN single point with independent-particle optics (10 atoms, 288 k-points, 185 bands, k·p interpolation between the k-points): 90 s on 16 vCPUs (Intel Xeon)."]}}